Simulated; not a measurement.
{"formula": "C20H16N4O16Yb2", "space_group": "P-1", "property": "effective masses", "method": {"name": "r²SCAN+rVV10 without spin–orbit coupling or phonons, as the bare bands' conductivity masses, averaged over each edge's carriers at 300 K", "program": "The DFT code and BoltzTraP2 26.3.1"}, "notes": ["A carrier's mass is the harmonic mean over directions.", "The distance to the next band is the least at one k-point, among the states within 0.1 eV of the edge.", "Spin–orbit coupling on its heavy atoms can change the masses markedly.", "The moments are held in their order, which a real crystal may have lost at 300 K. Another order, even of nearly the same energy, can halve or double a heavy mass.", "Values are capped at 50 mₑ. A heavier mass is only rough, and the interpolation's noise can make it far too light.", "Coordinates of k are in the reciprocal axes of the conventional cell.", "The remaining notes are on the crystal's structure and ground state.", "r²SCAN binds trivalent Yb too weakly, by about 0.6 eV for each Yb atom beyond its usual error, and divalent YbCl₂ by 0.4, in our tests against measurement. It also puts Yb's filled 4f levels too high, which narrows the gap of a compound of divalent Yb or closes it.", "Beside the open 4f shell of trivalent Ce, Eu or Yb, the gap in r²SCAN+rVV10 usually opens at the 4f levels, and was 4 to 8 times too narrow in our tests on five oxides.", "r²SCAN+rVV10 can choose the wrong magnetic order, or give one to a crystal that really has none."], "caution": "Some of these results are doubtful; see the notes after them.", "structure": {"cell": {"a": 6.658, "b": 7.334, "c": 11.896, "alpha": 86.88, "beta": 77.1, "gamma": 81.13}, "sites": [["N", "2i", 0.0932, 0.2856, 0.11], ["N", "2i", 0.2478, 0.6349, 0.8765], ["H", "2i", 0.1059, 0.6008, 0.7368], ["H", "2i", 0.2272, 0.2703, 0.1391], ["H", "2i", 0.2651, 0.8063, 0.533], ["H", "2i", 0.3508, 0.1209, 0.8967], ["H", "2i", 0.3487, 0.4977, 0.2764], ["H", "2i", 0.4167, 0.6854, 0.0693], ["H", "2i", 0.4094, 0.7787, 0.4105], ["H", "2i", 0.4849, 0.649, 0.7923], ["Yb", "2i", 0.3231, 0.1663, 0.4222], ["C", "2i", 0.0572, 0.2403, 0.0062], ["C", "2i", 0.0862, 0.5468, 0.515], ["C", "2i", 0.0908, 0.1377, 0.8161], ["C", "2i", 0.0922, 0.6427, 0.824], ["C", "2i", 0.1257, 0.8084, 0.1745], ["C", "2i", 0.1592, 0.7064, 0.9837], ["C", "2i", 0.1843, 0.1608, 0.9068], ["C", "2i", 0.2302, 0.8483, 0.2673], ["C", "2i", 0.2271, 0.0739, 0.7034], ["C", "2i", 0.2514, 0.7289, 0.0751], ["O", "2i", 0.0286, 0.703, 0.5613], ["O", "2i", 0.1767, 0.1463, 0.6131], ["O", "2i", 0.1882, 0.0088, 0.3073], ["O", "2i", 0.2676, 0.4639, 0.4925], ["O", "2i", 0.3615, 0.7214, 0.2964], ["O", "2i", 0.3736, 0.3636, 0.2613], ["O", "2i", 0.387, 0.9577, 0.7052], ["O", "2i", 0.3943, 0.8445, 0.4859]], "relaxed_in": "r²SCAN+rVV10", "starting_structure": "a measured one from the Crystallography Open Database"}, "values": {"electron_mass_mₑ": "over 50", "electron_masses_by_direction_mₑ": {"at 4° from [10−1]": "over 50", "along b": "over 50", "at 24° from a": "over 50"}, "electron_mass_within_layers_mₑ": "over 50", "electron_density_of_states_mass_mₑ": 23, "effective_density_of_conduction_states_at_300_K_per_cm3": 2.7e+21, "conduction_bottom_at": "zone-boundary point k = (0, 0.5, 0)", "distance_to_the_next_conduction_band_of_its_spin_eV": 2.97, "hole_mass_mₑ": 6.0, "hole_masses_by_direction_mₑ": {"along b": 2.3, "at 9° from a": 18, "normal to the ab plane": "over 50"}, "hole_mass_within_layers_mₑ": 4.0, "hole_density_of_states_mass_mₑ": 6.1, "effective_density_of_valence_states_at_300_K_per_cm3": 3.8e+20, "valence_top_at": "zone-boundary point k = (0.5, 0.5, 0.5)", "distance_to_the_next_valence_band_of_its_spin_eV": 0.15}, "ground_state": {"method": "r²SCAN+rVV10", "program": "dft", "energy_above_hull_meV_per_atom": 127, "magnetic_order": "antiferromagnetic", "kind_of_order_is_decided_in_this_method": false}, "notes_on_the_results": {"notes": ["The conduction band comes within 0.02 eV of its bottom at the zone-boundary point k = (0.5, 0.5, 0.5) too.", "Electrons, whose edge lies at the zone-boundary point k = (0, 0.5, 0): 840 mₑ at 4° from [10−1], 980 along b and 4300 at 24° from a, with a harmonic mean of 1200. Within the layers the mass runs from 980 mₑ along b to 2700 at 9° from a, with a harmonic mean of 1400. Their band comes within 0.02 eV of that edge at the zone-boundary point k = (0.5, 0.5, 0.5), where the gap counts as direct. Their density-of-states mass, with all bands and valleys, is 22.6 mₑ. At the edge's own wavevector, the next band of its spin lies 2.98 eV higher. Among the states within 0.1 eV of the edge, that vertical distance falls to about 2.97 eV.", "Holes, whose edge lies at the zone-boundary point k = (0.5, 0.5, 0.5): 2.27 mₑ along b, 18.5 at 9° from a and 340 normal to the ab plane, with a harmonic mean of 6.03. Within the layers the mass runs from 2.27 mₑ along b to 18.5 at 9° from a, with a harmonic mean of 4.04. Their density-of-states mass, with all bands and valleys, is 6.08 mₑ. At the edge's own wavevector, the next band of its spin lies 0.26 eV lower. Among the states within 0.1 eV of the edge, that vertical distance falls to about 0.15 eV.", "HSE06 puts the conduction bottom at zone-boundary point k = (0.5, 0.5, 0), so the electrons' masses may differ from these.", "HSE06 puts the valence top at zone-boundary point k = (0.5, 0.5, 0), so the holes' masses may differ from these.", "The gap of these bands, 0.40 eV, is well under HSE06's, 3.37, so their edges may be other states than the real ones, or have other shapes.", "The remaining notes are on the crystal's structure and ground state.", "The magnetic order is undecided, since the lowest states are too close to rank with confidence.", "The gap depends on the order: in r²SCAN+rVV10 and on the same k-points, another state, with a net moment of 1.0 μB per formula unit, has a gap that is 0.06 eV narrower."], "on_the_method": {"known_error": "We have no test on magnets or on bands as narrow as its electrons' and holes', whose masses depend strongly on the functional, and whose real carriers often hop as small polarons."}}, "run_times": {"this_property": ["r²SCAN+rVV10 single point with band energies, 4 runs (58 atoms, 80 k-points, spin-polarised): from 2.6 min (bands at 55 k-points) to 6.1 min (bands at 320 k-points) on 16 vCPUs (AMD EPYC), summing to 18 min.", "BoltzTraP2, band interpolation and Boltzmann transport (58 atoms, 10 bands, 319 irreducible k-points): 5 s on 4 vCPUs (Intel Xeon).", "Together these used 4.8 vCPU-hours."]}}